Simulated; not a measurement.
{"formula": "BiGa2S4", "space_group": "P4/nnc", "property": "surface energy and band edges", "of": {"face": "(1 0 0)", "termination": "2 S, with BiGa2 at 1.22 Å beneath it as cut"}, "method": {"name": "r²SCAN on a slab, with HSE06 for the band edges that are marked so", "program": "dft", "known_error": "In our tests on ten faces, ionisation energies were on average 0.4 eV off in HSE06 and 0.8 in r²SCAN, and up to 1.1 and 1.7 too low (MgO), and seven faces' affinities 0.3 and 0.4 eV off on average, and up to 0.9 and 1.2; the surface energy is untested."}, "notes": ["The band edges are the crystal's own, and leave out the face's states in the gap.", "The cut breaks 4.3 Bi–S (2.85 Å) bonds per nm², for the two new faces together.", "The slab is bare and stoichiometric. A learned potential (PET-OMat) chose its cut and starting positions, from which r²SCAN relaxed it, with its middle held. A reconstruction may have been missed.", "The remaining notes are on the crystal's structure and ground state.", "Without spin–orbit coupling, the gap in r²SCAN of a compound of Pb, Bi or Po can be far wider than the real one, as it is in PbTe and Bi₂Te₃.", "With spin–orbit coupling a gap in r²SCAN is usually too narrow, so it needn't be nearer the real one than the gap without."], "structure": {"origin_choice": 2, "cell": {"a": 7.594, "c": 12.113}, "sites": [["Bi", "4e", 0.25, 0.25, 0.1201], ["Ga", "4c", 0.25, 0.75, 0.75], ["Ga", "4d", 0.25, 0.75, 0], ["S", "16k", 0.0891, 0.5903, 0.6252]], "relaxed_in": "r²SCAN", "starting_structure": "a calculated one from the Materials Project", "slab": {"atoms": 84, "thickness_A": 22.8, "surface_cell": {"a": 7.59, "b": 12.11, "gamma": 90.0}}}, "values": {"surface_energy_J_per_m2": 0.28, "ionisation_energy_eV": 6.77, "electron_affinity_eV": 3.88, "ionisation_energy_hse06_eV": 7.04, "electron_affinity_hse06_eV": 3.74, "gap_at_face_eV": 2.15, "filled_surface_states_above_valence_top_eV": 0.28, "empty_surface_states_below_conduction_bottom_eV": 0.46, "tensile_surface_stress_averaged_over_directions_N_per_m": 0.1, "outer_atoms_move_out_from_slab_middle_A": {"S": {"least": -0.2, "greatest": 0.04}}}, "ground_state": {"method": "r²SCAN", "program": "dft", "energy_above_hull_meV_per_atom": 0, "magnetic_order": "none"}, "notes_on_the_results": {"notes": ["The values leave out spin–orbit coupling, which takes the crystal's gap from 2.89 to 2.05 eV, and can move both band edges."]}, "run_times": {"this_property": ["The learned potential PET-OMat, first guess at the structure, which DFT may not use (28 atoms): 9 s on 4 vCPUs (AMD EPYC).", "The learned potential PET-OMat, screening and relaxations of candidate slabs, 4 runs: from 77 s (at most 128 atoms, 1 face) to 9.9 min (at most 128 atoms, 13 faces) on 16 vCPUs (AMD EPYC), summing to 22 min.", "r²SCAN relaxation in a fixed cell, 6 runs (cell with vacuum): from 29 s (56 atoms, 6 k-points, 6 steps) to 1.8 min (84 atoms, 6 k-points, 7 steps) on 16 vCPUs (AMD EPYC), summing to 5.6 min.", "r²SCAN single point, 11 runs: from 14 s (56 atoms, 2 k-points, cell with vacuum) to 3.2 min (84 atoms, 32 k-points, cell with vacuum) on 16 vCPUs (AMD EPYC), summing to 9.0 min.", "r²SCAN single point, 4 runs: from 24 s (28 atoms, 24 k-points) to 27 s (28 atoms, 20 k-points) on 4 vCPUs (AMD EPYC), summing to 1.7 min.", "r²SCAN single point with band energies, 3 runs (84 atoms, cell with vacuum): from 79 s (4 k-points, bands at 14 k-points) to 1.8 min (6 k-points, bands at 17 k-points) on 16 vCPUs (AMD EPYC), summing to 4.6 min.", "r²SCAN single point with band energies (28 atoms, 18 k-points, bands at 1 k-point): 16 s on 4 vCPUs (AMD EPYC).", "HSE06 single point with band energies (28 atoms, 18 k-points, bands at 4 k-points): 35 s on 32 vCPUs (AMD EPYC).", "HSE06 single point, 3 runs (56 atoms, 2 k-points, cell with vacuum): 59 to 87 s each on 16 vCPUs (AMD EPYC), summing to 3.7 min.", "Together these used 12 vCPU-hours.", "These runs were for 4 cuts of its faces together."]}}